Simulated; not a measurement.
{"formula": "Sr2RuH6", "space_group": "Fm-3m", "property": "dielectric response", "method": {"name": "r²SCAN perturbation theory, at 0 K", "program": "dft", "known_error": "In our tests against measurements, in r²SCAN, electronic permittivities under 5, in transition metals' compounds, were typically 10% off (4 crystals), and static ones under 20 were 4% off (85, mostly measured at room temperature)."}, "notes": ["The indices and the reflectance, at normal incidence, hold well below the gap and above the vibrations, and the polarisability is by Clausius and Mossotti's relation.", "Tensors have x along a and y in the plane of a and b, and a Born tensor is that of the atom at its site's listed position, with a row for each direction of the field.", "The listed frequencies are harmonic, at Γ and transverse, with each degenerate set given once. Stability away from Γ wasn't calculated.", "The remaining notes are on the crystal's structure and ground state.", "The gap in r²SCAN is typically 20 to 30% too narrow, by our tests."], "structure": {"cell": {"a": 7.591}, "sites": [["Sr", "8c", 0.25, 0.25, 0.25], ["Ru", "4a", 0, 0, 0], ["H", "24e", 0.2261, 0, 0]], "relaxed_in": "r²SCAN", "starting_structure": "a measured one from the Crystallography Open Database"}, "values": {"static_permittivity": 9.83, "electronic_permittivity": 4.0, "ionic_permittivity": 5.83, "refractive_index": 2.0, "principal_refractive_indices": [2.001, 2.001, 2.001], "birefringence": 0.0, "reflectance_below_the_gap": 0.111, "electronic_polarisability_Å3_per_formula_unit": 13.1, "static_permittivity_tensor": [[9.83, 0, 0], [0, 9.83, 0], [0, 0, 9.83]], "electronic_permittivity_tensor": [[4.0, 0, 0], [0, 4.0, 0], [0, 0, 4.0]], "born_charges_e": [{"site": "Sr", "mean": 2.25}, {"site": "Ru", "mean": -2.19}, {"site": "H", "mean": -0.38, "tensor": [[-0.94, 0, 0], [0, -0.1, 0], [0, 0, -0.1]]}], "infrared_active_frequencies_cm-1": [152, 872, 1498], "permittivity_that_each_adds": [5.48, 0.01, 0.34], "other_optical_frequencies_cm-1": [136, 502, 823, 830, 1750, 1786], "highest_polar_longitudinal_frequency_cm-1": 1561}, "ground_state": {"method": "r²SCAN", "program": "dft", "energy_above_hull_meV_per_atom": 0, "magnetic_order": "none"}, "notes_on_the_results": {"notes": ["Of the 5.83 that the ions add to the mean permittivity, 5.48 comes from the vibration at 152 cm⁻¹ (kinetic energy 60% Ru and 38% Sr). The polar vibrations' mean frequency, weighted by what each adds and taken over inverse squares, is 157 cm⁻¹.", "The lowest optical vibration's kinetic energy is 100% Sr, and the highest one's 100% H.", "The structure's symmetry forbids piezoelectricity."]}, "run_times": {"this_property": ["r²SCAN DFPT Γ-point phonons, permittivity and Born charges with their ground state (9 atoms, 5×5×5 k-mesh, further k-points of its own for the field's response): 20 s on 4 vCPUs (AMD EPYC)."]}}